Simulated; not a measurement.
{"formula": "TaRh2Pt4", "space_group": "C2/m", "property": "plasma frequency and Fermi velocity", "method": {"name": "r²SCAN", "program": "The DFT code and BoltzTraP2 26.3.1", "known_error": "In our tests on 28 metals, its plasma frequencies missed the measured ones by 13% in the median and were mostly too high, most of all in the magnets Fe and FeSn, at 1.7 and 2.6 times the measured."}, "notes": ["BoltzTraP2 interpolated the bands from 11165 irreducible k-points. The sums over the Fermi surface are at 300 K, without spin–orbit coupling. The plasma frequency is Drude's, unscreened. All electrons are taken to have one mean free path λ, which isn't calculated. Correlations that make electrons heavier are left out."], "values": {"plasma_frequency_eV": 3.89, "rms_fermi_velocity_1e5_m_per_s": 3.12, "resistivity_times_mean_free_path_1e-16_ohm_m2": 11.3, "lowest_plasma_frequency_eV": 3.3, "highest_plasma_frequency_eV": 4.24, "resistivity_times_mean_free_path_along_best_axis_1e-16_ohm_m2": 9.71, "resistivity_times_mean_free_path_along_worst_axis_1e-16_ohm_m2": 15.0}, "structure": {"cell": {"a": 8.732, "b": 3.912, "c": 6.246, "beta": 98.78}, "sites": [["Ta", "2a", 0, 0, 0], ["Rh", "4i", 0.2879, 0, 0.8675], ["Pt", "4i", 0.147, 0, 0.4197], ["Pt", "4i", 0.4328, 0, 0.2829]], "relaxed_in": "r²SCAN", "starting_structure": "a calculated one from the Alexandria database"}, "ground_state": {"method": "r²SCAN", "program": "dft", "energy_above_hull_meV_per_atom": 58, "magnetic_order": "none"}, "notes_on_the_results": {"notes": ["The plasma frequency is 4.24 eV at 3° from the normal to the bc plane, 4.06 along b and 3.30 at 3° from c, with a root mean square of 3.89. On their own k-mesh, these sums have 0.90 states per eV and atom at the Fermi level.", "The resistivity times λ is 9.71 × 10⁻¹⁶ Ω m² at 2° from a, 10.4 along b and 15.0 at 2° from the normal to the ab plane, with a harmonic mean of 11.3."]}, "run_times": {"this_property": ["r²SCAN single point with band energies, 18 runs (7 atoms, 480 k-points): from 10 s (bands at 216 k-points) to 22 s (bands at 1,396 k-points) on 16 vCPUs (AMD EPYC), summing to 5.1 min.", "BoltzTraP2, band interpolation and Boltzmann transport, 3 runs (7 atoms, 7 bands): from 4 s (216 irreducible k-points) to 11 s (1,403 irreducible k-points) on 4 vCPUs (Intel Xeon), summing to 20 s.", "BoltzTraP2, band interpolation and Boltzmann transport, 2 runs (7 atoms, 7 bands): 45 s (4,095 irreducible k-points) and 4.7 min (11,165 irreducible k-points) on 32 vCPUs (AMD EPYC).", "Together these used 4.3 vCPU-hours."]}}